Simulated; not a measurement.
{"material": "amorphous Mg₀.₇Hf₀.₃O₁.₃ on monolayer MoS₂", "family": "amorphous insulators on monolayer channels", "design": {"channel": "MoS2", "host": "Mg", "guest": "Hf", "share": 0.3, "nitrogen": 0}, "what": "one periodic stack of amorphous Mg₀.₇Hf₀.₃O₁.₃ and monolayer MoS₂, with two interfaces", "formula": "Hf17Mg39Mo12H8O77S24", "method": "A stack is periodic, with one perfect trigonal prismatic sheet of 12 formula units between the two faces of a film of the insulator. The film was melted and quenched alone by the learned potential PET-MAD, with every mass set to 25 u, and four hydrogens on each face, which extra anions balance (two H₂O in an oxide). Restraints kept it within 21 Å, the anions apart, and each hydrogen on an anion near its face. That potential, with D3's dispersion, laid the sheet on the film and set the stack's height. Then r²SCAN+rVV10 relaxed its atoms for up to about eight steps at Γ, and r²SCAN at one other k-point lined up the sheet and the film's middle by the potentials at their atoms. The insulator's edges are medians over 6 cells of the glass alone, which PET-MAD quenched and r²SCAN relaxed. They are from PBE0 with 1/ε∞ of exact exchange, in one snapshot of PET-MAD's zero-point and 300 K vibrations. The sheet is cut from the 2H crystal, as r²SCAN+rVV10 relaxes that. Its edges are the free sheet's in HSE06, each moved as spin–orbit coupling moves r²SCAN's. The code is our DFT code, but for the crystal, the spin–orbit shifts and the glass's ε∞, which are VASP's.", "check_against_measurements": {"summary": "This method failed its check, against 20 barriers for holes by photoemission on MoS₂ and WS₂ of one or more layers. A change of insulator was 1.31 eV off (root mean square), where 0.5 was allowed and predicting no change gives 1.28. The values were 1.0 eV off, and the worst, one each of TiO₂ and ZnO, 2.5 eV. Three changes of channel on silica were 0.95 eV off, against 0.57. Six conduction edges by internal photoemission were from 0.4 eV too low to 1.4 eV too high. These figures are from before hydrogen was tethered to the anions in the melt. The channel's gap, which the barrier for electrons subtracts, is unchecked, as are the density, the permittivity and the bonds.", "properties": {}}, "caveats": ["The barriers rest on the dipoles of the film's faces, which the potential and the assumed amount of hydrogen set, and the standard errors leave that out. The potential feels no long-range field, and nothing keeps a film unpolarised. So a stack's barriers are for the film's middle, between faces whose own can differ by 2 eV. An insulator that is grown on a sheet may meet it quite differently, and its screening of the sheet's gap isn't included.", "A stack has a gap if r²SCAN gives it over 0.3 eV at its one k-point. The others are averaged in, and the mean is unsound if they are the majority.", "By our own rule, a cell is partly crystallised if its cations' strongest Bragg peak is over half a perfect crystal's. Glassy ones have 0.15 to 0.4 of it, and some lie between.", "The hybrid's gaps of these glasses can miss those of real films by about 2 eV either way. Silica's is 9.9 eV against a measured 8.9 (Afanas'ev and Stesmans, 2000).", "The quick quench leaves defects in some films, such as molecules of water, or silicon with under four anions."], "this_stack": {"electron_barrier_ev": 2.66, "hole_barrier_ev": 1.249, "r2scan_gap_at_one_k_point_ev": 1.648}, "mean_of_all_stacks": {"electron_barrier_ev": 3.022, "hole_barrier_ev": 0.886, "percent_with_a_gap": 100.0}, "partly_crystallised": false, "strongest_bragg_peak_of_the_cations": 0.272, "closest_pair_across_without_hydrogen": {"atoms": "S–O", "angstrom": 2.85}, "hydrogens_on_no_anion": 0, "oxygens_with_two_or_more_hydrogens": 0, "quench_ps": 15.0, "structure_from_learned_potential": {"lattice_angstrom": [[11.0, 0.0, 0.0], [-5.5, 9.526, 0.0], [0.0, 0.0, 24.359]], "sites_fractional": [["Mo", 0.1539, 0.6593, 0.0584], ["S", 0.8208, 0.3241, 0.9944], ["S", 0.8205, 0.3248, 0.1224], ["Mo", 0.3211, 0.9924, 0.0582], ["S", 0.9854, 0.6594, 0.995], ["S", 0.9871, 0.6587, 0.1222], ["Mo", 0.1549, 0.1584, 0.0591], ["S", 0.8214, 0.8255, 0.9946], ["S", 0.8212, 0.825, 0.1225], ["Mo", 0.3246, 0.491, 0.0594], ["S", 0.9882, 0.157, 0.995], ["S", 0.9873, 0.1572, 0.1228], ["Mo", 0.4875, 0.8244, 0.0586], ["S", 0.1567, 0.489, 0.9971], ["S", 0.1521, 0.4894, 0.121], ["Mo", 0.4879, 0.3243, 0.0591], ["S", 0.1545, 0.9927, 0.9947], ["S", 0.1548, 0.9919, 0.1224], ["Mo", 0.6557, 0.6585, 0.0583], ["S", 0.322, 0.3245, 0.9953], ["S", 0.3222, 0.3244, 0.1235], ["Mo", 0.8216, 0.9909, 0.0588], ["S", 0.4884, 0.6578, 0.9948], ["S", 0.4914, 0.6597, 0.1223], ["Mo", 0.6535, 0.1579, 0.0586], ["S", 0.3212, 0.825, 0.9945], ["S", 0.3205, 0.8267, 0.122], ["Mo", 0.82, 0.4912, 0.0584], ["S", 0.4876, 0.1589, 0.9948], ["S", 0.4872, 0.1576, 0.1227], ["Mo", 0.9873, 0.8259, 0.0586], ["S", 0.6535, 0.491, 0.9944], ["S", 0.6547, 0.492, 0.1225], ["Mo", 0.9853, 0.3213, 0.0586], ["S", 0.6547, 0.991, 0.9951], ["S", 0.6543, 0.9915, 0.1223], ["O", 0.0336, 0.8241, 0.8627], ["Hf", 0.6734, 0.8661, 0.7553], ["O", 0.8113, 0.6416, 0.7989], ["Mg", 0.4073, 0.9411, 0.5342], ["Hf", 0.6541, 0.3543, 0.6475], ["O", 0.5001, 0.8887, 0.6012], ["Mg", 0.9805, 0.5051, 0.6195], ["Mg", 0.9383, 0.2614, 0.3304], ["O", 0.5573, 0.7539, 0.2836], ["Mg", 0.2415, 0.15, 0.4861], ["O", 0.212, 0.7365, 0.4222], ["O", 0.0452, 0.2044, 0.3817], ["Mg", 0.9844, 0.874, 0.7891], ["O", 0.5531, 0.8934, 0.8121], ["Hf", 0.2713, 0.6349, 0.4777], ["Hf", 0.6263, 0.0338, 0.4447], ["Hf", 0.7935, 0.6505, 0.4508], ["O", 0.8381, 0.0885, 0.6147], ["Mg", 0.7611, 0.3676, 0.3883], ["O", 0.2359, 0.7262, 0.5481], ["O", 0.7882, 0.8761, 0.6868], ["O", 0.4961, 0.2356, 0.7891], ["O", 0.0553, 0.7839, 0.7371], ["Mg", 0.074, 0.6038, 0.351], ["Mg", 0.1127, 0.3454, 0.5626], ["Hf", 0.2938, 0.1726, 0.6087], ["Hf", 0.9646, 0.0243, 0.6415], ["Mg", 0.5627, 0.7251, 0.4442], ["O", 0.2669, 0.6639, 0.3296], ["O", 0.1579, 0.9839, 0.3787], ["Mg", 0.7087, 0.9244, 0.3193], ["O", 0.1352, 0.3454, 0.2845], ["Mg", 0.9173, 0.7352, 0.3113], ["O", 0.9296, 0.8783, 0.4523], ["O", 0.0028, 0.7038, 0.6172], ["O", 0.4422, 0.1849, 0.6712], ["O", 0.3076, 0.9813, 0.6033], ["O", 0.8476, 0.4177, 0.6803], ["O", 0.4873, 0.4802, 0.8358], ["Mg", 0.4044, 0.8413, 0.3617], ["Mg", 0.1044, 0.4718, 0.8269], ["Hf", 0.9342, 0.609, 0.854], ["O", 0.0816, 0.4526, 0.4587], ["O", 0.1473, 0.0966, 0.7931], ["O", 0.9681, 0.269, 0.8506], ["O", 0.9672, 0.6893, 0.5045], ["Mg", 0.6005, 0.316, 0.516], ["Mg", 0.9276, 0.9906, 0.5193], ["O", 0.3718, 0.5463, 0.4365], ["Hf", 0.1081, 0.839, 0.4347], ["O", 0.7493, 0.444, 0.4601], ["Mg", 0.2474, 0.7609, 0.2627], ["O", 0.1614, 0.2504, 0.6226], ["O", 0.7524, 0.4263, 0.8635], ["O", 0.6506, 0.6274, 0.5102], ["O", 0.2937, 0.655, 0.8046], ["O", 0.3162, 0.6502, 0.2235], ["O", 0.2416, 0.9653, 0.4924], ["Mg", 0.3656, 0.5175, 0.7913], ["Mg", 0.6711, 0.8616, 0.616], ["O", 0.6096, 0.9887, 0.7119], ["O", 0.3024, 0.5268, 0.5464], ["O", 0.2901, 0.7829, 0.6752], ["O", 0.4676, 0.8232, 0.4824], ["O", 0.7528, 0.1111, 0.3026], ["O", 0.5012, 0.6535, 0.6263], ["O", 0.3515, 0.3613, 0.7202], ["O", 0.3391, 0.1842, 0.2953], ["O", 0.318, 0.2645, 0.4137], ["O", 0.6027, 0.1201, 0.8726], ["Mg", 0.4694, 0.4518, 0.3966], ["Mg", 0.7981, 0.1899, 0.6914], ["O", 0.9365, 0.3632, 0.5575], ["Mg", 0.7595, 0.1634, 0.5616], ["O", 0.8577, 0.9577, 0.7961], ["Hf", 0.3136, 0.1518, 0.7436], ["O", 0.4177, 0.9499, 0.2867], ["Mg", 0.3337, 0.5597, 0.2899], ["Mg", 0.154, 0.3502, 0.6914], ["Mg", 0.9403, 0.2233, 0.4552], ["O", 0.6523, 0.2908, 0.2501], ["Mg", 0.3697, 0.1313, 0.3763], ["O", 0.6496, 0.1732, 0.6317], ["O", 0.3985, 0.2684, 0.5351], ["Hf", 0.3233, 0.6724, 0.6115], ["O", 0.5739, 0.2873, 0.3549], ["O", 0.7472, 0.2097, 0.7732], ["O", 0.5838, 0.1261, 0.5128], ["O", 0.9096, 0.4209, 0.3333], ["Mg", 0.2321, 0.2674, 0.3295], ["O", 0.6061, 0.8779, 0.39], ["Mg", 0.2112, 0.7447, 0.7546], ["Mg", 0.7947, 0.2701, 0.8533], ["O", 0.8355, 0.8552, 0.5835], ["Mg", 0.8323, 0.6719, 0.5734], ["Mg", 0.4736, 0.5042, 0.5548], ["Mg", 0.9313, 0.484, 0.4988], ["Mg", 0.5496, 0.3783, 0.2865], ["Mg", 0.1377, 0.851, 0.6667], ["O", 0.7835, 0.2108, 0.4132], ["O", 0.4309, 0.4604, 0.3182], ["Mg", 0.1989, 0.3512, 0.4369], ["O", 0.0671, 0.556, 0.8918], ["Hf", 0.512, 0.5273, 0.6861], ["O", 0.0075, 0.5585, 0.7902], ["O", 0.7348, 0.5659, 0.2873], ["Mg", 0.8946, 0.587, 0.7304], ["Mg", 0.6431, 0.6569, 0.3182], ["Mg", 0.9794, 0.9938, 0.3818], ["O", 0.0993, 0.0208, 0.5731], ["O", 0.3618, 0.9852, 0.7458], ["O", 0.0961, 0.2125, 0.4969], ["O", 0.1575, 0.5012, 0.6441], ["O", 0.7927, 0.0548, 0.4957], ["O", 0.4782, 0.0342, 0.3926], ["O", 0.7343, 0.4521, 0.5771], ["O", 0.4945, 0.4069, 0.6211], ["Mg", 0.8444, 0.4774, 0.2676], ["Hf", 0.5535, 0.067, 0.7902], ["Mg", 0.1256, 0.8397, 0.5569], ["Hf", 0.6236, 0.4455, 0.807], ["O", 0.5305, 0.6617, 0.7463], ["O", 0.9704, 0.1745, 0.7103], ["O", 0.8462, 0.8642, 0.327], ["O", 0.165, 0.3797, 0.7744], ["Hf", 0.5866, 0.1355, 0.303], ["O", 0.6599, 0.4852, 0.7152], ["O", 0.0418, 0.6803, 0.2771], ["Hf", 0.0095, 0.1718, 0.7917], ["O", 0.1618, 0.0471, 0.6806], ["O", 0.9413, 0.6738, 0.3893], ["O", 0.6438, 0.6288, 0.3984], ["Hf", 0.4573, 0.994, 0.6609], ["H", 0.2976, 0.1031, 0.272], ["H", 0.1254, 0.3342, 0.2453], ["H", 0.5265, 0.7585, 0.247], ["H", 0.2898, 0.6117, 0.1876], ["H", 0.5923, 0.0396, 0.8923], ["H", 0.0887, 0.8851, 0.8916], ["H", 0.3803, 0.7352, 0.8188], ["H", 0.0905, 0.5439, 0.9286]]}, "structure_after_r2scan": {"lattice_angstrom": [[11.0, 0.0, 0.0], [-5.5, 9.526, 0.0], [0.0, 0.0, 24.359]], "sites_fractional": [["Mo", 0.1118, 0.6166, 0.0631], ["S", 0.7785, 0.2818, 0.9985], ["S", 0.7779, 0.2815, 0.1273], ["Mo", 0.2791, 0.9504, 0.0624], ["S", 0.9439, 0.6165, 0.9992], ["S", 0.9445, 0.6152, 0.1274], ["Mo", 0.1119, 0.1165, 0.0631], ["S", 0.7797, 0.783, 0.9985], ["S", 0.778, 0.7817, 0.1272], ["Mo", 0.2809, 0.4495, 0.0633], ["S", 0.9447, 0.115, 0.9987], ["S", 0.9444, 0.1148, 0.1274], ["Mo", 0.445, 0.7819, 0.0628], ["S", 0.1125, 0.4472, 0.0005], ["S", 0.1105, 0.4474, 0.1263], ["Mo", 0.4457, 0.2823, 0.063], ["S", 0.1117, 0.9501, 0.9989], ["S", 0.1125, 0.9499, 0.1272], ["Mo", 0.6129, 0.6155, 0.0621], ["S", 0.2792, 0.2826, 0.9989], ["S", 0.2794, 0.2826, 0.1275], ["Mo", 0.7786, 0.9486, 0.063], ["S", 0.4456, 0.6156, 0.9983], ["S", 0.4489, 0.6165, 0.1264], ["Mo", 0.6117, 0.1157, 0.063], ["S", 0.2786, 0.7828, 0.9986], ["S", 0.279, 0.7853, 0.1263], ["Mo", 0.7781, 0.4481, 0.0629], ["S", 0.446, 0.1165, 0.9985], ["S", 0.4455, 0.1159, 0.1272], ["Mo", 0.9451, 0.7829, 0.0633], ["S", 0.612, 0.448, 0.9983], ["S", 0.6121, 0.4492, 0.1271], ["Mo", 0.9433, 0.2802, 0.0629], ["S", 0.6118, 0.9488, 0.9989], ["S", 0.6114, 0.9484, 0.1272], ["O", 0.0426, 0.8344, 0.8623], ["Hf", 0.6852, 0.877, 0.7547], ["O", 0.8228, 0.6531, 0.7981], ["Mg", 0.4185, 0.9539, 0.5328], ["Hf", 0.6663, 0.3652, 0.6465], ["O", 0.5115, 0.9002, 0.5997], ["Mg", 0.9911, 0.5154, 0.6182], ["Mg", 0.9435, 0.2689, 0.3308], ["O", 0.5659, 0.7608, 0.279], ["Mg", 0.2506, 0.1617, 0.486], ["O", 0.226, 0.7511, 0.4201], ["O", 0.055, 0.2147, 0.3807], ["Mg", 0.9975, 0.8883, 0.7885], ["O", 0.5637, 0.9039, 0.8115], ["Hf", 0.2828, 0.6479, 0.4764], ["Hf", 0.6375, 0.0459, 0.4427], ["Hf", 0.8049, 0.6623, 0.4493], ["O", 0.8526, 0.1027, 0.6135], ["Mg", 0.772, 0.3795, 0.387], ["O", 0.2467, 0.7382, 0.5467], ["O", 0.7987, 0.8886, 0.6862], ["O", 0.5123, 0.2474, 0.7876], ["O", 0.0688, 0.7962, 0.7374], ["Mg", 0.0851, 0.6142, 0.3498], ["Mg", 0.1249, 0.3573, 0.5623], ["Hf", 0.3064, 0.1851, 0.6083], ["Hf", 0.9773, 0.0359, 0.6402], ["Mg", 0.575, 0.738, 0.443], ["O", 0.279, 0.6756, 0.3276], ["O", 0.168, 0.9947, 0.3772], ["Mg", 0.7171, 0.9342, 0.317], ["O", 0.1442, 0.3557, 0.2837], ["Mg", 0.9295, 0.7472, 0.3093], ["O", 0.9395, 0.8896, 0.4508], ["O", 0.0129, 0.7147, 0.6169], ["O", 0.4545, 0.1962, 0.671], ["O", 0.3189, 0.9932, 0.6024], ["O", 0.859, 0.4277, 0.6796], ["O", 0.4983, 0.4876, 0.8365], ["Mg", 0.4102, 0.8511, 0.362], ["Mg", 0.1184, 0.485, 0.8275], ["Hf", 0.946, 0.6202, 0.8515], ["O", 0.0933, 0.4662, 0.4567], ["O", 0.1593, 0.1102, 0.7924], ["O", 0.9827, 0.2823, 0.8524], ["O", 0.9796, 0.7023, 0.5031], ["Mg", 0.6126, 0.3291, 0.5146], ["Mg", 0.9373, 0.0014, 0.5179], ["O", 0.3837, 0.5595, 0.4353], ["Hf", 0.119, 0.8507, 0.4337], ["O", 0.7616, 0.4559, 0.459], ["Mg", 0.2579, 0.7703, 0.2612], ["O", 0.1745, 0.2626, 0.6221], ["O", 0.7654, 0.4373, 0.8623], ["O", 0.6624, 0.6371, 0.5092], ["O", 0.3066, 0.6661, 0.8047], ["O", 0.3056, 0.6409, 0.2195], ["O", 0.253, 0.9776, 0.4908], ["Mg", 0.3781, 0.5269, 0.791], ["Mg", 0.682, 0.8726, 0.6152], ["O", 0.6205, 0.9997, 0.7112], ["O", 0.315, 0.5393, 0.545], ["O", 0.3026, 0.794, 0.6743], ["O", 0.4787, 0.8369, 0.4801], ["O", 0.7597, 0.1201, 0.2991], ["O", 0.5115, 0.6648, 0.6266], ["O", 0.3645, 0.3726, 0.72], ["O", 0.3489, 0.1942, 0.2943], ["O", 0.3282, 0.2772, 0.4126], ["O", 0.6153, 0.1291, 0.8723], ["Mg", 0.4801, 0.4644, 0.3957], ["Mg", 0.8119, 0.2002, 0.6896], ["O", 0.9478, 0.3743, 0.5556], ["Mg", 0.7705, 0.1745, 0.5604], ["O", 0.8687, 0.9701, 0.7959], ["Hf", 0.3262, 0.1634, 0.7431], ["O", 0.4269, 0.9595, 0.2825], ["Mg", 0.3498, 0.5746, 0.2881], ["Mg", 0.1658, 0.3618, 0.6908], ["Mg", 0.9511, 0.2363, 0.4545], ["O", 0.6601, 0.3004, 0.248], ["Mg", 0.3802, 0.1443, 0.3758], ["O", 0.6606, 0.1839, 0.63], ["O", 0.4096, 0.2803, 0.5344], ["Hf", 0.3343, 0.6837, 0.61], ["O", 0.5857, 0.3009, 0.3533], ["O", 0.7639, 0.2171, 0.7731], ["O", 0.595, 0.1386, 0.5103], ["O", 0.9199, 0.4317, 0.3314], ["Mg", 0.2426, 0.2789, 0.3282], ["O", 0.6155, 0.8886, 0.3876], ["Mg", 0.2283, 0.7603, 0.754], ["Mg", 0.8071, 0.2803, 0.8525], ["O", 0.8471, 0.867, 0.5827], ["Mg", 0.8423, 0.683, 0.5722], ["Mg", 0.4851, 0.5146, 0.5537], ["Mg", 0.944, 0.4974, 0.4975], ["Mg", 0.56, 0.3895, 0.2854], ["Mg", 0.1495, 0.8617, 0.6663], ["O", 0.7958, 0.2211, 0.4097], ["O", 0.4427, 0.4723, 0.3169], ["Mg", 0.2095, 0.3636, 0.4358], ["O", 0.0794, 0.5715, 0.893], ["Hf", 0.5243, 0.5384, 0.6855], ["O", 0.0197, 0.568, 0.7891], ["O", 0.7457, 0.5777, 0.2843], ["Mg", 0.9076, 0.5991, 0.7286], ["Mg", 0.6554, 0.6683, 0.3168], ["Mg", 0.9892, 0.0045, 0.3802], ["O", 0.1112, 0.0339, 0.5717], ["O", 0.3729, 0.9956, 0.7455], ["O", 0.1066, 0.2257, 0.4962], ["O", 0.1682, 0.5119, 0.6423], ["O", 0.802, 0.0652, 0.4938], ["O", 0.491, 0.0479, 0.3887], ["O", 0.7464, 0.4627, 0.5763], ["O", 0.5071, 0.418, 0.6208], ["Mg", 0.854, 0.4873, 0.2665], ["Hf", 0.567, 0.0783, 0.7886], ["Mg", 0.1369, 0.8522, 0.556], ["Hf", 0.6354, 0.4571, 0.806], ["O", 0.5456, 0.6714, 0.747], ["O", 0.9839, 0.1847, 0.7098], ["O", 0.8558, 0.875, 0.3246], ["O", 0.1762, 0.3909, 0.7742], ["Hf", 0.5936, 0.1441, 0.3015], ["O", 0.6721, 0.4967, 0.7145], ["O", 0.0526, 0.6903, 0.2744], ["Hf", 0.0206, 0.1844, 0.7916], ["O", 0.1744, 0.0587, 0.6802], ["O", 0.9529, 0.6849, 0.3875], ["O", 0.6558, 0.6408, 0.3969], ["Hf", 0.469, 0.0054, 0.6595], ["H", 0.3072, 0.1094, 0.2728], ["H", 0.1337, 0.3459, 0.2444], ["H", 0.5556, 0.7747, 0.2407], ["H", 0.2269, 0.5689, 0.1998], ["H", 0.6051, 0.0456, 0.8896], ["H", 0.104, 0.8997, 0.8894], ["H", 0.3937, 0.7467, 0.8185], ["H", 0.0923, 0.5447, 0.9291]]}, "definitions": "The barrier for holes is the channel's valence edge less the insulator's, and that for electrons is the insulator's conduction edge less the channel's. By our own rule, the glass's valence edge passes over one filled level for every 20 anions, which in oxides usually puts it 0.2 to 0.7 eV under the highest, and with nitrogen can put it further. Its conduction edge passes over up to as many empty levels that are spread over fewer than ten atoms.", "run_times": ["r²SCAN and HSE06 on the channel in our DFT code, 2 runs (3 to 12 atoms): 8 to 30 s each on 16 vCPUs (AMD EPYC, Intel Xeon).", "melt, quench and vibrations of the glass with PET-MAD, 6 runs (115 atoms): 2,476 to 5,601 s each on 4 vCPUs (AMD EPYC).", "r²SCAN relaxation of the glass in our DFT code, 6 runs (115 atoms): 113 to 581 s each on 16 vCPUs (AMD EPYC, Intel Xeon).", "levels of the glass in our DFT code, once with HSE06 and twice with dielectric-dependent PBE0, 6 runs (115 atoms): 352 to 670 s each on 16 vCPUs (AMD EPYC, Intel Xeon).", "melt and quench of the film with PET-MAD, 16 runs (141 atoms): 2,370 to 2,700 s each on 4 vCPUs (AMD EPYC).", "relaxation of the sheet on the film with PET-MAD and D3, 16 runs (177 atoms): 572 to 743 s each on 4 vCPUs (AMD EPYC).", "r²SCAN+rVV10 relaxation of the stack in our DFT code, 16 runs (177 atoms): 87 to 175 s each on 16 vCPUs (AMD EPYC, Intel Xeon)."]}